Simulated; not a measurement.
{"formula": "Sc4V2O9", "space_group": "P-3c1", "property": "effective masses", "method": {"name": "r²SCAN+U without spin–orbit coupling or phonons, as the bare bands' conductivity masses, averaged over each edge's carriers at 300 K", "program": "The DFT code and BoltzTraP2 26.3.1"}, "notes": ["A carrier's mass is the harmonic mean over directions.", "The distance to the next band is the least at one k-point, among the states within 0.1 eV of the edge.", "The masses are averaged over magnetic domains.", "The moments are held in their order, which a real crystal may have lost at 300 K. Another order, even of nearly the same energy, can halve or double a heavy mass.", "Values are capped at 50 mₑ. A heavier mass is only rough, and the interpolation's noise can make it far too light.", "These masses can depend strongly on the U, and with the same U two codes differed by a quarter in one of our tests. Real carriers in such a crystal may hop as small polarons, which are left out.", "The remaining notes are on the crystal's structure and ground state.", "In our tests on oxides, the gap in r²SCAN with a U missed measured ones by 0.5 eV on average, and was about as often too wide as too narrow.", "r²SCAN+U can choose the wrong magnetic order, or give one to a crystal that really has none."], "caution": "Some of these results are doubtful; see the notes after them.", "structure": {"cell": {"a": 5.242, "c": 14.108}, "sites": [["Sc", "4d", "1/3", "2/3", 0.0251], ["Sc", "4d", "1/3", "2/3", 0.3132], ["V", "4c", 0, 0, 0.1484], ["O", "6f", 0.2909, 0, 0.25], ["O", "12g", 0.0343, 0.3567, 0.9158]], "relaxed_in": "r²SCAN+U (U = 1 eV on V)", "starting_structure": "a calculated one from the Alexandria database"}, "values": {"electron_mass_mₑ": 6.5, "electron_masses_by_direction_mₑ": {"in the ab plane": 5.3, "along c": 11}, "electron_density_of_states_mass_mₑ": 6.6, "effective_density_of_conduction_states_at_300_K_per_cm3": 4.3e+20, "distance_to_the_next_conduction_band_of_its_spin_eV": 0.0, "hole_mass_mₑ": 38, "hole_masses_by_direction_mₑ": {"in the ab plane": 31, "along c": "over 50"}, "hole_density_of_states_mass_mₑ": 17, "effective_density_of_valence_states_at_300_K_per_cm3": 1.7e+21, "distance_to_the_next_valence_band_of_its_spin_eV": 0.0}, "ground_state": {"method": "r²SCAN+U", "program": "dft", "energy_above_hull_meV_per_atom": 48, "magnetic_order": "antiferromagnetic"}, "notes_on_the_results": {"notes": ["Holes: 30.6 mₑ in the ab plane and 74 along c, with a harmonic mean of 38.0. Their density-of-states mass, with all bands and valleys, is 16.8 mₑ. At the edge's own wavevector, the next band of its spin lies 0.03 eV lower. Among the states within 0.1 eV of the edge, that vertical distance falls to zero.", "The gap of these bands, 1.48 eV, is well under HSE06's, 2.95, but HSE06 can overstate the gaps of such compounds, so either may be the nearer.", "The magnetic cell is twice as large as the crystal's primitive cell. That folds the bands, so the next band can be the same one, brought from another wavevector."], "on_the_method": {"known_error": "We have no test on magnets or on bands as narrow as its electrons' and holes', whose masses depend strongly on the functional and the U, and whose real carriers often hop as small polarons."}}, "run_times": {"this_property": ["r²SCAN+U single point with band energies, 8 runs (60 atoms, 72 k-points, spin-polarised): from 47 s (bands at 2 k-points) to 4.4 min (bands at 160 k-points) on 16 vCPUs (AMD EPYC), summing to 21 min.", "BoltzTraP2, band interpolation and Boltzmann transport (60 atoms, 24 bands, 222 irreducible k-points): 6 s on 4 vCPUs (Intel Xeon).", "Together these used 5.6 vCPU-hours."]}}